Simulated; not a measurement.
{"formula": "NbO2", "space_group": "I4_1/a", "property": "the electronic permittivity and Born charges in a chosen functional, on the same structure", "method": {"name": "the electrons' response, starting from the crystal as relaxed in r²SCAN", "program": "our DFT code", "settings": {"functional": "pbesol"}, "run_in": "PBEsol", "as_run": ["Our DFT code calculated the response to a field by perturbation theory in PBEsol, on the structure from r²SCAN."], "by_quantity": ["birefringence: PBEsol, on the structure from r²SCAN, of the electrons alone, at long wavelengths; in size", "electronic permittivity: PBEsol, on the structure from r²SCAN", "refractive index: PBEsol, on the structure from r²SCAN, of the electrons alone, at long wavelengths"], "in_general": "Perturbation theory in the chosen functional, with no U, gives the electrons' response to a uniform field, with local fields and exchange and correlation. The structure and magnetic order stay the ground state's, so a difference between functionals is the electrons' alone. Against about 20 crystals' measurements, the mean permittivity in PBEsol was typically 10% high, in r²SCAN 4% high and in HSE06 2% off, more at narrow gaps. Our DFT code, or in a repeat VASP, gives the permittivity and the Born charges, and our own scripts impose the crystal's symmetry and the charges' sum rule, and take square roots for the indices."}, "notes": ["Our DFT code calculated the response to a field by perturbation theory in PBEsol, on the structure from r²SCAN."], "values": {"electronic_permittivity_in_PBEsol": 13.64, "refractive_index_in_PBEsol": 3.693, "birefringence_in_PBEsol": 0.336}, "structure": {"origin_choice": 2, "cell": {"a": 13.728, "c": 5.99}, "sites": [["Nb", "16f", 0.114, 0.1244, 0.4737], ["Nb", "16f", 0.1251, 0.3845, 0.2205], ["O", "16f", 0.0127, 0.3743, -0.0101], ["O", "16f", 0.0258, 0.3757, 0.5032], ["O", "16f", 0.125, 0.0238, 0.7486], ["O", "16f", 0.125, 0.0129, 0.2573]], "relaxed_in": "r²SCAN", "starting_structure": "a measured one from the Crystallography Open Database"}, "notes_on_the_results": {"notes": ["Electronic permittivity ε∞, with the ions held: 14.45 in the plane of a and b and 12.01 along c, with a mean of 13.64. Well below the gap and above the vibrations, the mean gives a refractive index of 3.693, and the birefringence is 0.336, with the lower index for a field along c.", "Born charges in e, as means over directions: Nb1 +5.56 (principal values +3.64, +4.87 and +8.18), Nb2 +4.40 (principal values +2.16, +2.91 and +8.15), O1 −2.07 (principal values −4.53, −1.44 and −0.23), O2 −2.78 (principal values −4.22, −3.04 and −1.09), O3 −2.92 (principal values −4.63, −3.01 and −1.12), O4 −2.20 (principal values −4.82, −1.41 and −0.38)."]}, "run_times": {"this_calculation": ["Our DFT code, PBEsol single point (48 atoms, 81 k-points): 7 s on 16 vCPUs (AMD EPYC).", "Our DFT code, PBEsol DFPT permittivity and Born charges with their ground state (48 atoms, 81 k-points, 160-point k-mesh for the field's response in a reduced basis): 15 min on 32 vCPUs (Intel Xeon).", "Together these used 8.0 vCPU-hours."]}}